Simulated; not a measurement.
{"formula": "SrCaMgBi2", "space_group": "Cmc2_1", "property": "band gap under pressure", "method": {"name": "r²SCAN+rVV10, from cells of slightly less and more volume with the shape and atoms relaxed, at 0 K", "program": "dft", "known_error": "In our tests of r²SCAN on nine mostly stiff crystals without moments, the gap's dE/d ln V was on average 1.0 eV from the measured one and its dE/dP 7 meV per GPa, though a soft crystal's error per GPa can be many times that."}, "notes": ["The remaining notes are on the crystal's structure and ground state.", "The ground state's two gaps alone don't show whether spin–orbit coupling has inverted the bands.", "Without spin–orbit coupling, the gap in r²SCAN+rVV10 of a compound of Pb, Bi or Po can be far wider than the real one, as it is in PbTe and Bi₂Te₃.", "With spin–orbit coupling a gap in r²SCAN+rVV10 is usually too narrow, unless the bands are inverted, so it needn't be nearer the real one than the gap without."], "caution": "Some of these results are doubtful; see the notes after them.", "values": {"gap_slope_with_pressure_meV_per_GPa": -116, "gap_slope_with_log_volume_eV": 3.84, "least_direct_gap_slope_with_log_volume_eV": null, "hydrostatic_bulk_modulus_GPa": 33.1}, "structure": {"cell": {"a": 4.798, "b": 18.331, "c": 7.412}, "sites": [["Sr", "4a", 0, 0.1978, 0], ["Ca", "4a", 0, 0.02, 0.2968], ["Mg", "4a", 0, 0.4035, 0.1245], ["Bi", "4a", 0, 0.1715, 0.5179], ["Bi", "4a", 0, 0.4371, 0.517]], "relaxed_in": "r²SCAN+rVV10", "starting_structure": "a guess, made by putting other elements into another crystal's structure, and relaxing or resizing it with learned potentials"}, "ground_state": {"method": "r²SCAN+rVV10", "program": "dft", "energy_above_hull_meV_per_atom": 0, "band_gap_eV": 0.52, "band_gap_with_spin_orbit_eV": 0.09, "magnetic_order": "none"}, "notes_on_the_results": {"notes": ["With 2% less and more volume (steps of 0.02 in ln V), and the shape and atoms relaxed, the pressure changes by +0.69 and −0.63 GPa, which is a bulk modulus of 33.1 GPa. Each 1% of volume changes a by 0.14%, b by 0.31% and c by 0.54%.", "The r²SCAN+rVV10 gap changes by −77 meV when squeezed and by +77 meV when stretched, so dE/d ln V is 3.84 eV and dE/dP is −115.9 meV per GPa.", "The least direct gap changes by −67 meV when squeezed and by +6 meV when stretched. Those make no single slope. The squeezed side alone gives a dE/d ln V of 3.33 eV and the stretched side 0.29, and neither counts as a result.", "Spin–orbit coupling more than halves the gap in r²SCAN+rVV10, so these values, which leave it out, may be far off."]}, "run_times": {"this_property": ["r²SCAN+rVV10 relaxation in a fixed cell, 6 runs (10 atoms, 144 k-points): from 11 s (1 step) to 29 s (4 steps) on 16 vCPUs (AMD EPYC), summing to 2.2 min.", "r²SCAN+rVV10 single point with band energies, 3 runs (10 atoms, 80 k-points, bands at 31 k-points): 12 to 14 s each on 16 vCPUs (AMD EPYC), summing to 40 s.", "Together these used 46 vCPU-minutes."]}}